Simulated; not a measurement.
{"material": "amorphous Sb₁₇Se₈₃", "family": "chalcogenide glasses", "design": {"Ge": 0, "As": 0, "Sb": 17, "Si": 0, "Ga": 0, "chalcogens": {"Se": 100}}, "nominal_atomic_percent": {"Sb": 17, "Se": 83.0}, "method": "Two learned potentials were used, both NEPs fitted to r²SCAN-D3. The second is the first, fitted further with 1,739 structures of Sb with S, Se or Te. The first cooled 16 melts of about 400 atoms from 1400 K at 0.5 K/ps in LAMMPS. The second cooled 16 melts of about 400 atoms from 1400 K at 0.5 K/ps in LAMMPS. The melts were cooled under 0.1 GPa, which was then released. The density and the number density are the first potential's, at 300 K, over the 16 of its glasses that stayed amorphous. The neighbours are the second's, at 300 K, over the 16 of its own that stayed amorphous, and its density is given apart, as that hasn't been compared with measurements. The mean coordination counts an atom's neighbours, which lie within 1.18 times the sum of the covalent radii. The neighbours are counted in the same way. The rest are means over small cells of about 82 atoms, which the second potential quenched faster, at its own density. r²SCAN-D3 in the DFT code relaxed the atoms without spin, with the volume held, and HSE06 was run on the result. A gap lies between a cell's highest filled and lowest empty levels at Γ. The gap without tail states leaves about four orbitals per hundred atoms out of each band. The formation energy is from the elements' crystals, with no correction. The quench is many orders of magnitude faster than any real melt's, and the glass has no hydrogen or pores, so a deposited film may be denser or lighter. This composition may crystallise or unmix when it is really melted. The potentials' structures are approximate, which can leave the gaps a little too narrow, and the second's haven't been compared with measurements. No glass with Sb and without Ge was compared with measurements. In such selenides the first potential has given Sb four Se at 2.72 Å, where measured Ge–Ga–Sb–Se glasses have three at 2.58 Å, so its network, and with it the density, may be an artefact.", "check_against_measurements": {"summary": "This method's density was compared with 44 bulk chalcogenide glasses. It was 5% low on average and 12% low at worst, and a change between any two was off by 4.4% (root mean square). Between like glasses of one series it did no better than keeping the volume of an atom constant. The error follows the composition, for a reason that is unchecked. Ge–As–Se glasses with at most 25% Ge and at least 60% Se were 6 to 10% too light and GeS₂ 12%, while selenides with 33 to 40% Ge were within 2%, glasses with Ga within about 3%, and tellurides 0 to 5% too light. The number density is the same quantity over the known mean mass, so it has the same errors. No deposited film was compared, and nor was any gap, formation energy or coordination number.", "properties": {"density": {"bar": "met", "least_change_taken_as_resolved": "13%"}, "number density": {"bar": "met", "least_change_taken_as_resolved": "13%"}}}, "density_g_per_cm3": {"mean": 4.635, "standard_error": 0.007}, "atoms_per_nm3": {"mean": 32.367, "standard_error": 0.051}, "mean_coordination": {"mean": 2.21, "standard_error": 0.006}, "formation_energy_ev_per_atom": {"mean": -0.018, "standard_error": 0.004}, "r2scan_gap_ev": null, "r2scan_gap_without_tail_states_ev": {"mean": 1.568, "standard_error": 0.034}, "hse06_gap_ev": null, "hse06_gap_without_tail_states_ev": {"mean": 2.098, "standard_error": 0.039}, "each_glass_density_g_per_cm3": [4.635, 4.621, 4.644, 4.625, 4.61, 4.643, 4.62, 4.657, 4.556, 4.637, 4.689, 4.628, 4.674, 4.638, 4.655, 4.631], "neighbours": {"Sb": {"Se": {"number": 3.137, "distance_angstrom": 2.662}}, "Se": {"Sb": {"number": 0.643, "distance_angstrom": 2.662}, "Se": {"number": 1.378, "distance_angstrom": 2.362}}}, "small_cells": {"asked": 6, "relaxed": 6, "with_hse06": 6, "whose_relaxation_ended_early": 0, "with_crystalline_order": 0}, "second_potentials_density_g_per_cm3": {"mean": 4.489, "standard_error": 0.007}, "notes_on_the_results": {"why_null": "Values of r2scan_gap_ev and hse06_gap_ev that aren't known to be sound are left out."}, "run_times": ["the first learned potential's quench at 0.5 K/ps in LAMMPS, 4 melts to a run, 4 runs (400 atoms): 4,212 to 4,271 s each on 4 vCPUs (AMD EPYC).", "the second learned potential's quench at 0.5 K/ps in LAMMPS, 16 melts to a run: 6,774 s on 16 vCPUs (AMD EPYC).", "the second learned potential's quench of small cells in LAMMPS, 6 cells to a run: 83 s on 8 vCPUs (Intel Xeon).", "r²SCAN-D3 relaxation of the atoms in the DFT code, 6 cells to a run: 576 s on 16 vCPUs (Intel Xeon).", "HSE06 single point, 6 cells to a run: 261 s on 16 vCPUs (Intel Xeon).", "r²SCAN-D3 single point, 6 cells to a run: 98 s on 16 vCPUs (Intel Xeon)."]}